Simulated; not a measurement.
{"formula": "ZnS", "space_group": "P3m1", "property": "Seebeck coefficient against doping and temperature", "of": {"carriers": "holes"}, "method": {"name": "Boltzmann equation at a constant relaxation time, on r²SCAN's bands with spin–orbit coupling", "program": "The DFT code and BoltzTraP2 26.3.1", "known_error": "In our only tests with gaps over 1 eV in r²SCAN, on three oxides and TiCoSb, whose gaps reach 2.2 eV, it fell short of all 14 measured coefficients, typically by a third. Our checks add no k-points between the lines that a note describes, so a value can occasionally be off by several times what they show, above all where many bands cross near an edge, as in a supercell."}, "notes": ["Each mass is that of one parabolic band with as many holes and the same conductivity or Seebeck coefficient.", "The values without an axis are for grains of all orientations side by side.", "While one sign of carrier conducts, the coefficient depends on how the relaxation time changes with energy, and not on its length. The second set of values has scattering in proportion to the density of states, which in doped crystals missed measurements by more, nearly always falling short, and sometimes had the wrong sign.", "The highest power factor is sought among the dopings of 10¹⁷ to 10²¹ per cm³ that give the coefficient the carriers' own sign, and leave the Fermi level within 0.5 eV of the gap.", "Doping only moves the Fermi level in the static crystal's bands, which is crude at 10²¹ per cm³. Phonon drag and polarons are left out, and whether the crystal can be so doped or so heated isn't calculated.", "The remaining notes are on the crystal's structure and ground state.", "The gap in r²SCAN is typically 20 to 30% too narrow, by our tests."], "values": {"net_doping_per_cm3": [1e+18, 1e+19, 1e+20, 1e+21], "seebeck_coefficient_microvolt_per_K": {"300 K": [559, 364, 187, 62], "600 K": [669, 472, 279, null], "900 K": [727, 529, 333, 153]}, "seebeck_coefficient_with_scattering_by_density_of_states_microvolt_per_K": {"300 K": [470, 278, 120, 40], "600 K": [595, 398, 214, null], "900 K": [662, 464, 272, null]}, "seebeck_coefficient_by_axis_microvolt_per_K": {"a": {"300 K": [556, 361, 186, 64], "600 K": [671, 473, 281, 116], "900 K": [730, 532, 336, 157]}, "c": {"300 K": [null, null, null, null], "600 K": [null, null, null, null], "900 K": [null, null, null, null]}}, "conductivity_over_relaxation_time_1e18_per_ohm_m_s": {"300 K": [0.02, 0.2, 1.9, null], "600 K": [0.018, null, null, null], "900 K": [null, null, null, null]}, "conductivity_over_relaxation_time_by_axis_1e18_per_ohm_m_s": {"a": {"300 K": [0.025, 0.25, 2.3, 23], "600 K": [0.023, 0.23, 2.3, 22], "900 K": [0.022, 0.23, 2.2, 22]}, "c": {"300 K": [null, null, null, null], "600 K": [null, null, null, null], "900 K": [null, null, null, null]}}, "fermi_level_below_the_valence_band_top_eV": {"300 K": [-0.09, -0.03, 0.04, 0.19], "600 K": [-0.26, -0.14, -0.01, 0.18], "900 K": [-0.44, -0.26, -0.08, 0.16]}, "conductivity_mass_in_electron_masses": {"300 K": [1.4, 1.4, 1.5, null], "600 K": [1.5, null, null, null], "900 K": [null, null, null, null]}, "seebeck_mass_in_electron_masses": {"300 K": [1.7, 1.7, 1.8, 2.1], "600 K": [2.0, 2.0, 2.0, null], "900 K": [2.0, 2.0, 2.0, 2.1]}, "highest_power_factor_over_relaxation_time_1e10_W_per_m_K2_s": {"300 K": null, "600 K": null, "900 K": null}, "doping_at_that_power_factor_per_cm3": {"300 K": null, "600 K": null, "900 K": null}, "seebeck_coefficient_at_that_power_factor_microvolt_per_K": {"300 K": null, "600 K": null, "900 K": null}, "gap_of_these_bands_eV": 2.71}, "structure": {"cell": {"a": 3.809, "c": 43.622}, "sites": [["Zn", "1a", 0, 0, 0], ["Zn", "1a", 0, 0, 0.143], ["Zn", "1a", 0, 0, 0.2861], ["Zn", "1a", 0, 0, 0.5003], ["Zn", "1a", 0, 0, 0.7144], ["Zn", "1b", "1/3", "2/3", 0.0714], ["Zn", "1b", "1/3", "2/3", 0.2145], ["Zn", "1b", "1/3", "2/3", 0.3575], ["Zn", "1b", "1/3", "2/3", 0.6431], ["Zn", "1b", "1/3", "2/3", 0.8572], ["Zn", "1c", "2/3", "1/3", 0.4289], ["Zn", "1c", "2/3", "1/3", 0.5718], ["Zn", "1c", "2/3", "1/3", 0.7858], ["Zn", "1c", "2/3", "1/3", 0.9287], ["S", "1a", 0, 0, 0.0535], ["S", "1a", 0, 0, 0.1966], ["S", "1a", 0, 0, 0.3397], ["S", "1a", 0, 0, 0.5539], ["S", "1a", 0, 0, 0.7679], ["S", "1b", "1/3", "2/3", 0.125], ["S", "1b", "1/3", "2/3", 0.2681], ["S", "1b", "1/3", "2/3", 0.411], ["S", "1b", "1/3", "2/3", 0.6966], ["S", "1b", "1/3", "2/3", 0.9108], ["S", "1c", "2/3", "1/3", 0.4823], ["S", "1c", "2/3", "1/3", 0.6253], ["S", "1c", "2/3", "1/3", 0.8393], ["S", "1c", "2/3", "1/3", 0.9822]], "relaxed_in": "r²SCAN", "starting_structure": "a calculated one from the Materials Project"}, "ground_state": {"method": "r²SCAN", "program": "dft", "energy_above_hull_meV_per_atom": 0, "magnetic_order": "none"}, "notes_on_the_results": {"notes": ["The bands have a gap of 2.71 eV, against a gap of 2.73 eV without spin–orbit coupling.", "The sums count the calculated bands' states within 1.2 eV of the band edges, with BoltzTraP2's limit on the Fermi function's argument (fd._FD_XMAX) set to 60. For the second set, our script finds the mean squared velocity at each energy in bins of 0.005 meV, on up to eight randomly shifted k-meshes.", "BoltzTraP2 interpolated the bands from 228 k-points that symmetry leaves distinct, and misses further points near the edges by about 2 meV. The crystal's lattice planes lie up to 43.6 Å apart, so each k-point near a band edge was put on a line of 16 across the zone, at right angles to those planes. As a check, the sums were repeated with lines of half as many, and with a Fourier series that is smoother from one line to the next, each time with other random shifts. That changes the given tables of Seebeck coefficients and conductivities by 5% or less, with a coefficient's size taken as at least 86 μV/K and at most 500. Any that it changes by over 5%, or doesn't give, is null, as is an axis's coefficient wherever its conductivity is. So is any mass or power factor that rests on one, or itself changes by over 10%, or whose best doping isn't settled."]}, "run_times": {"this_property": ["r²SCAN+SOC single point with band energies, 4 runs (28 atoms, 36 k-points): from 26 s (bands at 15 k-points) to 79 s (bands at 14 k-points) on 16 vCPUs, summing to 3.1 min.", "r²SCAN+SOC single point with band energies, 2 runs (28 atoms, 36 k-points, bands at 94 k-points): 2.5 to 2.8 min each on 16 vCPUs (Intel Xeon).", "BoltzTraP2, band interpolation and Boltzmann transport, 3 runs (28 atoms, 84 bands): from 2.2 min (120 irreducible k-points) to 13 min (228 irreducible k-points) on 4 vCPUs (AMD EPYC), summing to 21 min.", "Together these used 3.6 vCPU-hours."]}}